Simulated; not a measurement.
{"formula": "NiGe2", "space_group": "Cmce", "property": "dilute substitutional solute", "of": {"solute": "Ru"}, "method": {"name": "r²SCAN supercell, relaxed in a fixed cell and corrected for its strain", "program": "dft", "known_error": "In pure non-magnetic metals, plain r²SCAN missed 22 measured heats of solution by 0.13 eV on average and up to 0.5, 32 changes of volume by 0.6 Å³ and up to 3.8, with transition metals' the worst, and 18 bindings with a vacancy by 0.07 eV and up to 0.2, and all three heats at saturation were 0.3 to 0.7 eV too high; no compound was checked."}, "notes": ["One atom of Ru took the place of one of Ni or Ge in a supercell of 72 atoms that repeats every 10.8 Å, and the atoms were relaxed in the fixed cell. Each of three unlike sites was calculated.", "An element's sites are numbered in the order in which the structure lists them.", "The remaining notes are on the crystal's structure and ground state.", "A real form can lie above another if it is made at high pressure or temperature. DFT can also misrank two forms, as r²SCAN puts rutile above anatase, and hcp Co above bcc."], "structure": {"cell": {"a": 10.806, "b": 5.74, "c": 5.731}, "sites": [["Ni", "8d", 0.1156, 0, 0], ["Ge", "8e", 0.25, 0.2445, 0.25], ["Ge", "8f", 0, 0.1546, 0.3434]], "relaxed_in": "r²SCAN", "starting_structure": "a calculated one from the Materials Project"}, "values": {"replaces": "Ni", "heat_of_solution_from_its_element_eV": -0.87, "chemical_potential_of_the_replaced_atom_for_that_heat_from_its_element_eV": -0.53, "heat_of_solution_at_saturation_eV": -0.05, "change_of_volume_Å3_per_solute_atom": 3.3}, "ground_state": {"method": "r²SCAN", "program": "dft", "energy_above_hull_meV_per_atom": 89, "magnetic_order": "none"}, "notes_on_the_results": {"notes": ["Its heat of solution on Ni is −0.87 eV, counted from hcp Ru (space group P6_3/mmc), so dissolving it gives off heat. By these energies the host lies above a mixture of other phases, and so can't grow in equilibrium. The conditions that those would set stand in for its growth, with a chemical potential, counted from the element at 0 K, of −0.53 eV for Ni. The heat would be −0.21 eV on Ge1 and 0.16 eV on Ge2. At saturation the heat on Ni is −0.05 eV, with chemical potentials, counted from the elements at 0 K, of −0.82 eV for Ru and −0.53 eV for Ni, in equilibrium with elemental Ge, solid NiGe from the Materials Project and solid Ru₂Ge₃ from the Materials Project. With little or no cost even then, it may dissolve far beyond the dilute limit, or form a compound that isn't listed. The host lies 89 meV per atom above its competing phases of other formulas, and is taken as level with them for the chemical potentials, which is a convention: setting them by the host and some of those phases could move a heat by many times that much.", "With the Ru on Ni, relaxing moves the nearest atoms: 8 Ge by 0.03 Å outwards on average; 1 Ni by 0.12 Å outwards. The Ru stays on the site, and as nearest neighbours has 8 Ge at 2.51 to 2.56 Å and 1 Ni at 2.61 Å. By the cell's stress and the host's bulk modulus, each atom of Ru would swell the crystal by 3.3 Å³, or 22% of a mean atom's volume. The Ru has next to no moment.", "On Ge1 the Ru would change the volume by −6.4 Å³, and has 6 Ge at 2.53 to 2.68 Å and 4 Ni at 2.69 to 2.72 Å. On Ge2 it would change the volume by −3.4 Å³, ends 0.55 Å off the site, and has 5 Ge at 2.51 to 2.60 Å and 4 Ni at 2.63 Å.", "No site between the atoms was calculated. Each cell was relaxed again after the Ru had been pushed 0.3 Å off its place, so that no symmetry could hold it. That gained no more than 0.02 eV. A lower form may still have been missed. Zero-point motion and the entropy of vibrations are left out.", "The remaining notes are on the crystal's structure and ground state.", "Another structure of this formula, one built by analogy with a form of NiSi₂, in space group Fm-3m, lies 26 meV per atom below the crystal."]}, "run_times": {"this_property": ["Choice of a supercell: 3 s on 16 vCPUs (AMD EPYC).", "r²SCAN single point (12 atoms, 864 k-points): 17 s on 16 vCPUs (AMD EPYC).", "r²SCAN single point, 8 runs: from 12 s (12 atoms, 864 k-points) to 4.6 min (72 atoms, 144 k-points) on 16 vCPUs (AMD EPYC), summing to 19 min.", "r²SCAN relaxation in a fixed cell, 9 runs (72 atoms, 16 k-points): from 47 s (4 steps) to 2.2 min (6 steps) on 16 vCPUs, summing to 13 min.", "Together these used 8.8 vCPU-hours.", "Its runs, timed or not, include those on the perfect crystal, but not any shared ones behind its elements' energies and its competing phases."]}}